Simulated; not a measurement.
{"film": "amorphous In–Ga oxide (In:Ga = 1:2)", "defect": "an oxygen vacancy", "method": "Plane-wave PAW DFT in VASP 6.6.1, with the potentials In_d, Ga_d_GW, Zn, O and H, at 450 eV, in a periodic amorphous cell of about 72 metal atoms, made self-consistent at the one k-point (¼, ¼, ¼). Each run begins with a rough one in PBEsol, which in a charged cell gives a BRMIX warning, as it starts from neutral atoms. Every run is a single point at a structure that r²SCAN relaxed in our DFT code, in a cell that a learned potential had quenched. A defect's structure is a minimum from a search about one site. It needn't be the lowest there, nor its charge the stable one. The cell has one defect for about 100 O, and a uniform background cancels any charge. Its O are matched to the perfect film's by the least movement, which also names any vacant site, and a distance from the defect is from the nearest of that site and its H. r²SCAN and LAK are meta-GGAs, and HSE06 is a screened hybrid. A quadrupole coupling, as NMR sees it, is C_Q = eQV_zz/h, where V_zz is the largest principal value in size of the electric field gradient at the nucleus, with the atoms at rest and no spin. η is that tensor's asymmetry, from 0 to 1, and near 1 the sign of C_Q means little. Q is 2.85783 for ²H, −25.58 for ¹⁷O, 772 for ¹¹⁵In, 107 for ⁷¹Ga and 122 for ⁶⁷Zn, in mb (Pyykkö, Mol. Phys. 116, 1328, 2018), the last good to 8%. The cores are frozen, so their polarisation is left out. The atoms described are any H, any hydroxyl's O, the nearest metal to any H on metal and, where electrons are trapped, the nearby metal or pair of metals whose spheres gain most s electrons in r²SCAN. Beside an H, those must also match the metals that hold the electrons in our DFT code. If that leaves no O or no metal, the most changed one is added, which is that within 4 Å whose 1s level the defect moves most, up or down. In, Ga and Zn count as bonded to O within 2.65, 2.35 and 2.5 Å, and to H within 2.45, 2.2 and 2.25, and H to O within 1.3.", "film's_making": "The film is modelled by 8 cubic, periodic and stoichiometric cells of 180 atoms, with no surface and no hydrogen of their own. A learned potential cooled each from a melt, at 10 K/ps from 1,900 to 700 K, at no pressure. r²SCAN relaxed the cells to zero pressure, though a cube keeps a shear stress of about 1 GPa, and aged them: it put a vacancy (neutral, and +2) or a proton at each O, or a hydride beside each metal atom, relaxed, undid that and relaxed again, and kept any form that was over 0.04 eV lower with no O–O or metal–metal bond. A wider search can still find lower ones. A sputtered or ALD film isn't made so, and its structure may differ.", "known_errors": "Against PySCF's r²SCAN with all electrons in 11 small molecules, the gradients at In, Ga and Zn were on average 10 to 12% too small with the usual potentials, and 2 to 4% with semicore ones, which free the next s and p shells. With either they were about 4% too small at O, and 3% too large at H. In four cells of amorphous InGaZnO₄, semicore potentials raised In's by 10%, Ga's by 9% and Zn's by 4%. No value here is corrected for that. In five defects' cells with the usual potentials, a cutoff of 600 eV or four k-points moved an element's in r²SCAN by under 1% on average. No larger cell was tried, and no second code has repeated a film.", "lab_check": "Against seven measured couplings of Zn, Ga and O in crystalline oxides and hydroxides, r²SCAN's median miss was 20%, which misses our bar of 15%, LAK's 20% and HSE06's 18%. r²SCAN's were 20 to 26% too small at three Ga, 43% at the one Zn, and up to 17% too large at three O. With semicore potentials, which we tried afterwards, its median miss was 18%. We found none at In or H, or in a film.", "series": "Quadrupole couplings: oxygen vacancies in amorphous In–Ga oxide (In:Ga = 1:2)", "cell": {"name": "cell 8, site 115", "atoms_with_no_defect": "In24 Ga48 O108", "side_Å": 13.18, "film's_density_g/cm³": 5.82}, "charge": "0", "metals_about_the_vacant_site_in_the_perfect_film": "In2Ga", "atoms_within_4_Å_of_the_defect_or_described_below,_by_their_numbers_in_this_cell,_xyz_in_Å": "the vacant site: 0.00 0.00 0.00; Ga 59: 0.43 1.15 0.80; In 19: -1.61 -0.66 0.22; In 3: 0.58 -1.17 -1.95; O 143: -1.42 -0.58 -2.03; O 139: 2.05 1.84 -0.15; O 110: -0.87 -1.78 1.97; O 133: -0.34 -2.70 -0.71; O 136: 2.44 -0.99 -1.07; O 172: 1.31 0.91 2.42; O 154: -0.67 2.64 1.02; O 150: 1.34 1.05 -2.56; Ga 64: 3.07 0.74 -1.25; Ga 33: 0.23 -3.13 1.32; O 83: -1.27 2.61 -2.07; O 149: -3.46 0.56 1.17; Ga 63: 0.44 2.67 -2.53; O 93: 2.02 -3.01 0.88; O 85: -3.32 -1.93 -0.07; In 12: -2.63 2.44 1.75", "nuclei": [{"nucleus": "¹⁷O of atom 143", "is": "the most changed O within 4 Å", "neighbours_(and_how_many_O_each_metal_has)": "Ga at 1.81 Å (4 O), In at 2.08 Å (5 O), In at 2.26 Å (5 O)", "from_the_defect_Å": 2.54, "in_the_perfect_film": "Ga at 1.78 Å (4 O), In at 2.12 Å (6 O), In at 2.22 Å (6 O)", "moved_from_there_Å": 0.16, "in_the_perfect_film_in_r²SCAN": {"C_Q_MHz": 5.71, "η": 0.29}, "C_Q_MHz": {"r²SCAN": 6.23, "LAK": 5.84, "HSE06": 6.39}, "η": {"r²SCAN": 0.37, "LAK": 0.36, "HSE06": 0.4}}, {"nucleus": "¹¹⁵In of atom 19", "is": "a metal with a share of the trapped electrons", "neighbours": "O at 2.15, 2.21, 2.26, 2.41 and 2.58 Å; nearest metal Ga at 2.79 Å", "from_the_defect_Å": 1.75, "in_the_perfect_film": "O at 2.05, 2.09, 2.18, 2.22, 2.29 and 2.40 Å; nearest metal In at 3.06 Å", "moved_from_there_Å": 0.35, "s_electrons_gained_in_r²SCAN": 0.11, "in_the_perfect_film_in_r²SCAN": {"C_Q_MHz": -295, "η": 0.73}, "C_Q_MHz": {"r²SCAN": -301, "LAK": -312, "HSE06": -322}, "η": {"r²SCAN": 0.84, "LAK": 0.8, "HSE06": 0.81}}, {"nucleus": "⁷¹Ga of atom 59", "is": "a metal with a share of the trapped electrons", "neighbours": "O at 1.85, 1.86 and 2.00 Å; nearest metal In at 2.79 Å", "from_the_defect_Å": 1.47, "in_the_perfect_film": "O at 1.78, 1.81, 1.83 and 1.91 Å; nearest metal Ga at 3.13 Å", "moved_from_there_Å": 0.36, "s_electrons_gained_in_r²SCAN": 0.08, "in_the_perfect_film_in_r²SCAN": {"C_Q_MHz": 17.9, "η": 0.73}, "C_Q_MHz": {"r²SCAN": 19.5, "LAK": 20.3, "HSE06": 19.9}, "η": {"r²SCAN": 0.52, "LAK": 0.55, "HSE06": 0.53}}], "other_atoms_within_4_Å": {"columns": "the atom (and its neighbours), its distance from the defect in Å, C_Q in MHz in the perfect film in r²SCAN, the same here in r²SCAN, LAK and HSE06, and η here in r²SCAN", "rows": ["In 3 (5 O, was 6 O) 2.34 282 349 344 364 0.84", "O 139 (Ga3) 2.76 5.83 6.29 5.97 6.45 0.15", "O 110 (InGa2) 2.80 6.26 6.05 5.69 6.26 0.73", "O 133 (In2Ga2) 2.81 -4.18 5.37 5.15 5.51 0.55", "O 136 (InGa2) 2.84 5.37 5.26 4.92 5.46 0.24", "O 172 (In2Ga) 2.90 4.91 4.99 4.53 5.29 0.46", "O 154 (In2Ga) 2.91 5.90 5.81 5.41 6.04 0.32", "O 150 (InGa3) 3.08 3.13 3.16 2.98 3.32 0.49", "Ga 64 (5 O) 3.39 22.7 22.3 22.7 23.2 0.60", "Ga 33 (5 O) 3.40 24.3 26.8 27.2 27.7 0.74", "O 83 (Ga2) 3.56 -5.05 -5.14 -4.84 -5.32 0.93", "O 149 (In4) 3.70 4.69 4.61 4.27 4.86 0.32", "Ga 63 (4 O) 3.71 22.5 22.2 22.3 23.1 0.73", "O 93 (In2Ga) 3.73 5.50 5.35 5.08 5.45 0.31", "O 85 (In3) 3.84 5.31 5.67 5.25 5.96 0.65", "In 12 (5 O) 3.99 151 161 158 170 0.72"]}, "run_times": ["r²SCAN ground state, with core levels and field gradients, in VASP, 2 runs (179 to 180 atoms): 739 to 852 s each on 16 vCPUs (AMD EPYC).", "LAK ground state, with core levels and field gradients, in VASP (179 atoms): 1,364 s on 16 vCPUs (Intel Xeon).", "HSE06 ground state, with core levels and field gradients, in VASP (179 atoms): 3,567 s on 16 vCPUs (AMD EPYC)."]}